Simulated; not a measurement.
{"film": "amorphous In–Ga–Zn oxide (In:Ga:Zn = 3:2:1)", "defect": "an oxygen vacancy", "method": "Plane-wave PAW DFT in VASP 6.6.1, with the potentials In_d, Ga_d_GW, Zn, O and H, at 450 eV, in a periodic amorphous cell of about 72 metal atoms, made self-consistent at the one k-point (¼, ¼, ¼). Each run begins with a rough one in PBEsol, which in a charged cell gives a BRMIX warning, as it starts from neutral atoms. Every run is a single point at a structure that r²SCAN relaxed in our DFT code, in a cell that a learned potential had quenched. A defect's structure is a minimum from a search about one site. It needn't be the lowest there, nor its charge the stable one. The cell has one defect for about 100 O, and a uniform background cancels any charge. Its O are matched to the perfect film's by the least movement, which also names any vacant site, and a distance from the defect is from the nearest of that site and its H. r²SCAN and LAK are meta-GGAs, and HSE06 is a screened hybrid. A shift is a core electron's binding energy, as XPS sees it, less its element's mean in the perfect cell. An initial-state shift has no hole, and is that of the depth of r²SCAN's 1s level, for the metals too. A shift with the hole comes from the cost in total energy of taking an electron from one atom's O 1s, In 3d, Ga 2p or Zn 2p shell and out of the cell, while the valence electrons relax, without spin, and the atoms and the other core electrons are held. That cost less the 1s level's depth is set against its mean over eight O, or two atoms of that metal, drawn at random from the perfect cell, and the difference is added to the initial-state shift. A defect's cell is aligned with the perfect one on the levels of the half of the atoms that lie furthest from the defect. The atoms described are any hydroxyl's O, the nearest metal to any H on metal and, where electrons are trapped, the nearby metal or pair of metals whose spheres gain most s electrons in r²SCAN. Beside an H, those must also match the metals that hold the electrons in our DFT code. If that leaves no O or no metal, the most changed one is added, which is that within 4 Å whose 1s level the defect moves most, up or down. In, Ga and Zn count as bonded to O within 2.65, 2.35 and 2.5 Å, and to H within 2.45, 2.2 and 2.25, and H to O within 1.3.", "film's_making": "The film is modelled by 8 cubic, periodic and stoichiometric cells of 174 atoms, with no surface and no hydrogen of their own. A learned potential cooled each from a melt, at 10 K/ps from 1,900 to 700 K, at no pressure. r²SCAN relaxed the cells to zero pressure, though a cube keeps a shear stress of about 1 GPa, and aged them: it put a vacancy (neutral, and +2) or a proton at each O, or a hydride beside each metal atom, relaxed, undid that and relaxed again, and kept any form that was over 0.04 eV lower with no O–O or metal–metal bond. A wider search can still find lower ones. A sputtered or ALD film isn't made so, and its structure may differ.", "known_errors": "An initial-state shift can have the wrong sign beside a defect: in our first 450 or so defects, r²SCAN's hole added 0.4 to 1.0 eV at a hydroxyl, and took 0.3 to 1.0 eV from a metal with trapped electrons, 0.2 ± 0.1 from a hydride's metal and 0.1 ± 0.2 from an O beside a vacancy. Beside a charged defect that was alone, with no free carriers, the shifts would be roughly 0.2 eV higher for each positive charge and lower for each negative one, which can be 100% of them, and that isn't added. The few drawn atoms leave the zero of the shifts with a hole unsure by about 0.04 eV, or 8% of a shift of 0.5 eV. In five defects' cells, a cutoff of 600 eV or four k-points moved r²SCAN's shifts by at most 0.01 eV, or 2% of their mean size. Between gases, such shifts were within about 5% of those of PySCF with all electrons, though each metal had only two or three gases. No larger cell was tried, and no second code has repeated a film.", "lab_check": "Against hydroxyls' measured O 1s shifts in eight crystalline hydroxides and oxyhydroxides, r²SCAN's were 14% (0.16 eV) off on average, mostly too small, which passes our bar of 25%. LAK's and HSE06's were 12% off. In amorphous InGaZnO₄, ZnGa₂O₄ and ZnAl₂O₄, seven separations of O 1s from a metal's line, less the same in that metal's own oxide, were 92% (0.23 eV) off in r²SCAN, which misses that bar, though the sources themselves scatter by 0.1 to 0.3 eV. The shifts of metal–metal bonds in GaSe and InSe had the right sign and were 33% too small, but are too few for a test. No shift at a vacancy or a hydride was checked.", "series": "XPS shifts: oxygen vacancies in amorphous In–Ga–Zn oxide (In:Ga:Zn = 3:2:1)", "cell": {"name": "cell 6, site 150", "atoms_with_no_defect": "In36 Ga24 Zn12 O102", "side_Å": 13.09, "film's_density_g/cm³": 6.15}, "charge": "0", "metals_about_the_vacant_site_in_the_perfect_film": "InGaZn", "atoms_within_4_Å_of_the_defect_or_described_below,_by_their_numbers_in_this_cell,_xyz_in_Å": "the vacant site: 0.00 0.00 0.00; Zn 64: 1.24 -0.93 -0.32; Ga 59: -0.54 0.78 -1.29; In 5: 0.77 1.30 1.64; O 86: 2.19 -0.19 1.38; O 94: 0.61 2.54 0.04; O 106: -1.70 -2.17 0.18; O 153: -1.75 -0.42 -2.19; O 115: -0.68 0.52 2.95; O 171: -2.81 0.78 1.02; O 128: 0.51 1.67 -2.56; O 162: -1.85 2.31 -1.25; Ga 44: -2.89 -1.06 1.01; O 124: 1.53 -2.86 0.14; O 93: 3.25 -0.96 -0.97; Ga 46: -1.66 -2.24 -2.41; In 7: 2.13 2.64 -1.49; Zn 66: 1.93 -1.74 2.70; In 19: -0.46 -3.49 1.28; O 141: 0.10 -2.74 -2.60; O 117: 0.10 -2.38 2.94; Ga 47: -2.26 1.50 2.66; In 11: -1.10 3.72 0.27", "about_this_form": ["In r²SCAN this form's highest filled level lies 0.3 to 0.7 eV under the conduction edge. "], "atoms": [{"line": "O 1s of atom 94", "is": "the most changed O within 4 Å", "neighbours_(and_how_many_O_each_metal_has)": "In at 2.02 Å (4 O), In at 2.09 Å (5 O), In at 2.16 Å (5 O)", "from_the_defect_Å": 2.61, "in_the_perfect_film": "In at 2.06 Å (5 O), In at 2.07 Å (6 O), In at 2.13 Å (5 O)", "moved_from_there_Å": 0.18, "initial-state_shift_in_r²SCAN_eV": 0.1, "of_which_the_change_from_the_perfect_film_eV": 0.43, "shift_with_the_hole_eV": {"r²SCAN": -0.14, "LAK": -0.18, "HSE06": -0.15}}, {"line": "Ga 2p of atom 59", "is": "a metal with a share of the trapped electrons", "neighbours": "O at 1.88, 1.93 and 2.02 Å; nearest metal Zn at 2.65 Å", "from_the_defect_Å": 1.6, "in_the_perfect_film": "O at 1.82, 1.85, 1.86 and 1.88 Å; nearest metal Zn at 3.25 Å", "moved_from_there_Å": 0.26, "s_electrons_gained_in_r²SCAN": 0.08, "initial-state_shift_in_r²SCAN_eV": 0.14, "of_which_the_change_from_the_perfect_film_eV": 0.29, "shift_with_the_hole_eV": {"r²SCAN": -0.46, "LAK": -0.47, "HSE06": -0.51}}, {"line": "Zn 2p of atom 64", "is": "a metal with a share of the trapped electrons", "neighbours": "O at 2.01, 2.09 and 2.11 Å; nearest metal Ga at 2.65 Å", "from_the_defect_Å": 1.59, "in_the_perfect_film": "O at 1.88, 1.93, 1.98 and 2.12 Å; nearest metal In at 3.05 Å", "moved_from_there_Å": 0.34, "s_electrons_gained_in_r²SCAN": 0.05, "initial-state_shift_in_r²SCAN_eV": 0.89, "of_which_the_change_from_the_perfect_film_eV": 0.57, "shift_with_the_hole_eV": {"r²SCAN": 0.12, "LAK": 0.1, "HSE06": 0.08}}], "other_atoms_within_4_Å": {"columns": "the atom (and its neighbours), its distance from the defect in Å, its initial-state shift in r²SCAN, and the change in that from the perfect film, in eV", "rows": ["In 5 (4 O, was 5 O) 2.23 0.33 0.49", "O 86 (In2Zn2, was In3Zn2) 2.60 0.11 0.21", "O 106 (In2Ga, was In2Ga2) 2.76 -0.41 -0.40", "O 153 (InGa2) 2.83 0.24 0.04", "O 115 (In2Ga2) 3.07 0.48 0.10", "O 171 (InGa2) 3.09 0.26 -0.04", "O 128 (In2Ga) 3.11 -0.16 -0.13", "O 162 (In3Ga) 3.21 0.09 -0.16", "Ga 44 (4 O) 3.24 0.04 -0.24", "O 124 (In3Zn) 3.25 0.30 -0.09", "O 93 (In2GaZn, was InGaZn) 3.53 0.46 0.07", "Ga 46 (4 O, was 5 O) 3.68 0.02 -0.05", "In 7 (5 O) 3.70 0.14 0.07", "Zn 66 (4 O) 3.75 0.20 -0.02", "In 19 (6 O) 3.75 -0.20 -0.34", "O 141 (InGa2) 3.78 0.40 -0.11", "O 117 (InGaZn) 3.78 0.19 -0.21", "Ga 47 (4 O) 3.80 0.22 0.05", "In 11 (5 O, was 6 O) 3.89 0.12 0.09"]}, "initial-state_shifts_in_r²SCAN_of_the_cell's_101_O": {"mean_change_from_the_perfect_film_of_the_12_within_4_Å_eV": -0.02, "greatest_eV": {"here": 0.82, "at_the_same_sites_in_the_perfect_film": 0.76}, "number_over_+0.8_eV": {"here": 1, "at_the_same_sites_in_the_perfect_film": 0}}, "mean_seconds_for_one_hole_on_16_vCPUs,_with_the_last_two_starting_from_r²SCAN's_orbitals": {"the start in PBEsol": 217, "r²SCAN": 364, "LAK": 473, "HSE06": 2486}, "run_times": ["r²SCAN ground state, with core levels and field gradients, in VASP, 2 runs (173 to 174 atoms): 574 to 968 s each on 16 vCPUs (AMD EPYC, Intel Xeon).", "single points with a core hole in r²SCAN, then LAK, then HSE06, in VASP, 3 runs (173 atoms): 3,415 to 3,703 s each on 16 vCPUs (AMD EPYC, Intel Xeon).", "LAK ground state, with core levels and field gradients, in VASP (173 atoms): 622 s on 16 vCPUs (Intel Xeon).", "HSE06 ground state, with core levels and field gradients, in VASP (173 atoms): 3,317 s on 16 vCPUs (Intel Xeon)."]}